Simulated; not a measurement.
{"formula": "V2NiSi", "space_group": "P4/mmm", "property": "plasma frequency and Fermi velocity", "method": {"name": "r²SCAN", "program": "The DFT code and BoltzTraP2 26.3.1", "known_error": "In our tests on 28 metals, its plasma frequencies missed the measured ones by 13% in the median and were mostly too high, most of all in the magnets Fe and FeSn, at 1.7 and 2.6 times the measured."}, "notes": ["BoltzTraP2 interpolated the bands from 476 irreducible k-points. The sums over the Fermi surface are at 300 K, without spin–orbit coupling. The plasma frequency is Drude's, unscreened. All electrons are taken to have one mean free path λ, which isn't calculated. Correlations that make electrons heavier are left out.", "These are the figures of the magnetic order that is given, and can change much with that order.", "The remaining notes are on the crystal's structure and ground state.", "r²SCAN can give a metal moments that are too large, or that the real one lacks, and can choose the wrong order."], "values": {"plasma_frequency_eV": 4.09, "rms_fermi_velocity_1e5_m_per_s": 3.58, "resistivity_times_mean_free_path_1e-16_ohm_m2": 11.8, "lowest_plasma_frequency_eV": 2.98, "highest_plasma_frequency_eV": 4.55, "resistivity_times_mean_free_path_along_best_axis_1e-16_ohm_m2": 9.39, "resistivity_times_mean_free_path_along_worst_axis_1e-16_ohm_m2": 24.9}, "structure": {"cell": {"a": 3.491, "c": 3.997}, "sites": [["V", "2e", 0, 0.5, 0.5], ["Ni", "1a", 0, 0, 0], ["Si", "1c", 0.5, 0.5, 0]], "relaxed_in": "r²SCAN", "starting_structure": "a calculated one from the Alexandria database"}, "ground_state": {"method": "r²SCAN", "program": "dft", "energy_above_hull_meV_per_atom": 51, "magnetic_order": "antiferromagnetic"}, "notes_on_the_results": {"notes": ["The plasma frequency is 4.55 eV in the ab plane and 2.98 along c, with a root mean square of 4.09. On their own k-mesh, these sums have 0.61 states per eV and atom at the Fermi level.", "The resistivity times λ is 9.39 × 10⁻¹⁶ Ω m² in the ab plane and 24.9 along c, with a harmonic mean of 11.8."]}, "run_times": {"this_property": ["r²SCAN single point with band energies, 5 runs (8 atoms, 2,352 k-points, spin-polarised): from 22 s (bands at 84 k-points) to 29 s (bands at 196 k-points) on 16 vCPUs (AMD EPYC), summing to 2.1 min.", "BoltzTraP2, band interpolation and Boltzmann transport, 3 runs (8 atoms, 12 bands): from 9 s (84 irreducible k-points) to 10 s (476 irreducible k-points) on 4 vCPUs (AMD EPYC), summing to 29 s.", "Together these used 35 vCPU-minutes."]}}